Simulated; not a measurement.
{"reaction": "[Cu(C₂H₃O₂)(H₂O)₅]⁺ + e⁻ ⇌ [Cu(C₂H₃O₂)(H₂O)] + 4 H₂O", "what": "Reduction of Cu(II) with 1 × acetate, at a net charge of +1, to Cu(I), with no proton", "ligand": {"name": "acetate", "as_a_neutral_molecule": "C₂H₄O₂", "SMILES_without_its_movable_protons,_and_with_its_donors_numbered": "[O-:1]C(C)=[O:2]"}, "about": "An equilibrium in water at 25 °C and infinite dilution, of the sort that decides what wet etches, cleans and polishes dissolve and keep in solution. A complex here has one central atom, and is given in its lowest form found, with whatever number of bound waters that has. Ions and ligands are crossed to fill series, so many of these species would really precipitate, polymerise or react further, or form too slowly to be seen, and none of that is considered.", "series": ["Reduction of M(II) with 1 × acetate, at a net charge of +1, to M(I), with no proton", "Reduction of Cu(II) with 1 × L, at a net charge of +1, to Cu(I), with no proton", "Reduction of Cu(II) with n × acetate, at a net charge of +2 − n, to Cu(I), with no proton", "Reduction of Cu(II) with 1 × acetate, at a net charge of q, to Cu(I), with no proton"], "method": {"solvent": "There are two models of the water, both inside a continuum. The fuller one gives each solute 12 explicit outer waters, beyond any that are bound to its centre. The other has no outer waters. The continuum has no hydrogen bonds, and hydrates small or highly charged ions too weakly, so without outer waters a reaction that neutralises charge is often too favourable by many powers of ten.", "structures": "The learned potential OrbMol-v2, with a cheap continuum and corrections from DFT, searched the number of bound waters, the donors, the protons' places, the shape and the conformation. The lowest forms were then relaxed in B3LYP-D4 by PySCF, in C-PCM water with SMD's radii, with def2-SVP on H to F, def2-TZVP on heavier atoms (less the main groups' f functions), and diffuse functions on N, chalcogens and halogens. They were ranked by their free energy in ωB97M-V, the main method, less 8 kJ/mol for each bound water, which is our estimate of its gain from outer waters. The lowest was given outer waters, as were any close second and any likely form with one or two more bound waters, which may last only among outer ones. The lowest of those was then taken, by that method and the potential's vibrations, or by DFT's own where those were in doubt. It's used in every method. The model with no outer waters uses the form from which that cluster was begun, which needn't be its own lowest. Except under its clusters, a species is described below as it is with no outer waters.", "outer_waters": "The learned potential searched about 250 arrangements of the outer waters on that form, and B3LYP-D4 relaxed the whole of the likeliest cluster in which the solute keeps its protons and ligands. Its vibrations are from one-sided differences of DFT's forces, less the potential's estimate of their anharmonic error. A solute X has the chemical potential of X(H₂O)₁₂, less that of (H₂O)₁₂ at a twelfth of the liquid's concentration. One minimum so stands for the liquid's many arrangements. Bound waters may come off as it relaxes, which leaves more than 12 outer ones, and those further ones are subtracted at water's own chemical potential. The solute's conformation isn't searched again among the waters, so it may keep an inner hydrogen bond that they would really open. A free ligand, or an ion with only water's ligands, usually has the mean of two or three independent searches. Any CCSD(T) value with outer waters is ωB97M-V's, plus what CCSD(T) changes in the reaction without them, in which each proton is for this counted as H₃O⁺ less H₂O. There is none if a species has another form among the waters.", "free_energies": "All methods share the terms for nuclear motion: a rigid rotor with B3LYP-D4's unscaled harmonic vibrations, from differences of its forces, with Grimme's free-rotor entropy for modes under about 100 cm⁻¹. Small imaginary wavenumbers, which waters' nearly free turns often give, count as real. The terms include the spin's multiplicity and the symmetry number, which for a complex and its clusters is that of its donors on the nearest ideal polyhedron, halved if it's chiral and its ligand isn't. A linear complex has the whole molecule's, if that is larger. Other forms, conformers and orbital degeneracy aren't counted. Solutes are at 1 mol/L, and water is the pure liquid.", "energies": "Final energies are single points by PySCF, in the def2-TZVPD basis with density fitting, in SMD's continuum of water at 25 °C, with SMD18's radii for Br and I and at least 2 Å for each metal. Elements past Kr have def2's scalar-relativistic core potentials, and there is no other relativity, no spin–orbit coupling and no counterpoise correction. The second continuum is C-PCM, with 1.2 times the van der Waals radii (1.32 Å for H, and at least 2.4 Å for metals) and no surface tensions. The values in a vacuum are on the same structures. There most ions with two or more negative charges don't bind their last electrons, which only the basis holds in. Open shells are unrestricted. Several fillings of the centre's open shell were tried where its levels lie close.", "water": "With outer waters, a water molecule's chemical potential is the step from (H₂O)₁₂ to (H₂O)₁₃, by the means of about 16 searches of each. Without them, it's that of one molecule in the continuum, at 55.34 mol/L.", "protons": "With outer waters, the proton's chemical potential is calculated, as the step from (H₂O)₁₂ to H⁺(H₂O)₁₂. Without them it isn't calculated: its hydration free energy is −1112.5 kJ/mol, which Tissandier and colleagues derived from measurements (as given by Kelly, Cramer and Truhlar, J. Phys. Chem. B 111, 408).", "electrons": "The electron is at the standard hydrogen electrode, with H₂ gas at 1 bar calculated in the same method.", "properties": "Charges, spins and Wiberg's bond orders are of ωB97M-V's orbitals in SMD, in intrinsic atomic orbitals that are built on the free atoms' Hartree–Fock orbitals. The frontier levels are that calculation's too, where the lowest empty one is often a diffuse state, and the dipole is about the centre of mass.", "tests": "Of 464 species that were searched again with twice the starts, 13 came out over 14 kJ/mol lower with outer waters, which is 2.5 powers of ten in a constant, and 13 as much higher. The largest fall was 25 kJ/mol. Of 925 searches of outer waters on ions that had several, 1 ended over 25 kJ/mol above their middle one, or the lower of two. Such a stray is left out, but wouldn't be noticed in a complex with a ligand, which nearly always has only one. In 189 reactions with no outer waters, ωB97M-V/def2-QZVPPD was 2.9 kJ/mol from the main method on average (4.2% of their free energies' mean size). In 189 reactions with no outer waters, ωB97M-V by Psi4 was 0.9 kJ/mol from the main method on average (1.3% of their free energies' mean size).", "runs": "The runs below include those on rival forms, whose warnings needn't apply to the forms that are used."}, "results": [{"model": "with 12 outer waters", "equation": "[Cu(C₂H₃O₂)(H₂O)₅]⁺ + e⁻ ⇌ [Cu(C₂H₃O₂)(H₂O)] + 4 H₂O", "known_error": "Against 76 potentials that were measured, or follow from measured constants, ωB97M-V's values with 12 outer waters were 0.20 V off on average (34% of their mean size), with a mean error of +0.12. The other methods' average misses were: PBE0-D3(BJ) 0.19, r²SCAN-D4 0.31, CCSD(T) 0.08 (on 12). Between like-charged cases that differ only in the ion or the ligand, the 104 changes were off by 35% of their measured mean size, and 96% of the 83 of 0.2 V or more had the right sign. Within one oxidation state, the 46 changes were off by 14% of their measured mean size, and 100% of the 35 of 0.2 V or more had the right sign. The check of ωB97M-V, whose marks were 0.3 V, 50% and 85%, was passed. For the 4 with this case's charges, the mean error was +0.19. For the 12 with this ion, the mean error was −0.09, with a standard deviation of 0.09. Too few have this ligand to give an error for those.", "scatter": "Independent searches of one solute's outer waters scatter by about 6 kJ/mol, which here is a standard deviation of about 0.08 in the value.", "standard potential against the hydrogen electrode, in V": {"ωB97M-V": 0.17, "PBE0-D3(BJ)": 0.3, "r²SCAN-D4": 0.05}, "agreement": "The 3 methods agree in sign, and span 0.25, or 147% of ωB97M-V's value. They share the structures and the model of the water, whose errors aren't in that spread."}, {"model": "with no outer waters", "equation": "[Cu(C₂H₃O₂)(H₂O)₅]⁺ + e⁻ ⇌ [Cu(C₂H₃O₂)(H₂O)] + 4 H₂O", "known_error": "Against 76 potentials that were measured, or follow from measured constants, ωB97M-V's values with no outer waters were 0.47 V off on average (83% of their mean size), with a mean error of +0.43. The other methods' average misses were: PBE0-D3(BJ) 0.36, r²SCAN-D4 0.27, LC-ωPBE-D3(BJ) 0.44, CCSD(T) 0.29 (on 12). Between like-charged cases that differ only in the ion or the ligand, the 104 changes were off by 29% of their measured mean size, and 99% of the 83 of 0.2 V or more had the right sign. Within one oxidation state, the 46 changes were off by 18% of their measured mean size, and 100% of the 35 of 0.2 V or more had the right sign. The check of ωB97M-V, whose marks were 0.3 V, 50% and 85%, was missed. For the 4 with this case's charges, the mean error was +0.48. For the 12 with this ion, the mean error was +0.38, with a standard deviation of 0.18. Too few have this ligand to give an error for those.", "standard potential against the hydrogen electrode, in V": {"ωB97M-V": 0.59, "PBE0-D3(BJ)": 0.39, "r²SCAN-D4": 0.11, "LC-ωPBE-D3(BJ)": 0.7}, "agreement": "The 4 methods agree in sign, and span 0.59, or 100% of ωB97M-V's value. They share the structures and the model of the water, whose errors aren't in that spread.", "in_another_continuum": {"ωB97M-V in C-PCM": 0.52}}], "free_energy's_parts_kJ_per_mol, with H₂ as the reductant": {"ωB97M-V energy in a vacuum": 1098.2, "ωB97M-V SMD solvation": 90.6, "the protons' cited hydration": -1112.5, "B3LYP-D4 nuclear motion, with spin and symmetry": -133.2, "total with no outer waters": -56.9, "ωB97M-V change to the model with outer waters": 40.4, "total with 12 outer waters": -16.6}, "species": [{"species": "[Cu(C₂H₃O₂)(H₂O)₅]⁺", "spin": "doublet", "spins_tried": ["doublet"], "ωB97M-V_⟨S²⟩": 0.752, "coordination_number": 6, "shape": "octahedral", "opposite_each_other": ["H₂O and H₂O", "H₂O and H₂O", "H₂O and carboxyl O of C₂H₃O₂"], "bonds_to_the_centre": [{"donor": "carboxyl O of C₂H₃O₂", "B3LYP-D4_lengths_Å": [1.958], "ωB97M-V_bond_orders": [0.26]}, {"donor": "H₂O", "B3LYP-D4_lengths_Å": [2.025, 2.041, 2.061, 2.359, 2.365], "ωB97M-V_bond_orders": [0.19, 0.16, 0.15, 0.07, 0.06]}], "ωB97M-V_charges_e": {"Cu": 1.44, "C₂H₃O₂": -0.7, "H₂O, on average": 0.05}, "ωB97M-V_spin_on_the_centre": 0.78, "most_positive_proton": {"on": "O", "ωB97M-V_charge_e": 0.439, "B3LYP-D4_bond_length_Å": 0.972}, "ωB97M-V_levels_eV": {"highest filled": -10.464, "lowest empty": -0.717}, "ωB97M-V_dipole_D": 9.29, "ωB97M-V_SMD_solvation_energy_kJ_per_mol": -318.6, "B3LYP-D4_zero_point_energy_kJ_per_mol": 450.9, "symmetry_number": 4, "searched": {"relaxations by the learned potential": 528, "constitutions ranked by DFT": 48, "forms that DFT began to relax": 10}, "other_forms": [{"form": "[Cu(C₂H₃O₂)(H₂O)₄]⁺", "spin": "doublet", "shape": "square pyramidal", "donors": {"carboxyl O of C₂H₃O₂": 1, "H₂O": 4}, "free_energy_above_it_with_no_outer_waters_kJ_per_mol": {"ωB97M-V": 0.3, "PBE0-D3(BJ)": -2.8, "r²SCAN-D4": -0.4, "LC-ωPBE-D3(BJ)": -5.4}}, {"form": "[Cu(C₂H₃O₂)(H₂O)₃]⁺", "spin": "doublet", "shape": "square pyramidal", "donors": {"carboxyl O of C₂H₃O₂": 2, "H₂O": 3}, "free_energy_above_it_with_no_outer_waters_kJ_per_mol": {"ωB97M-V": 4.7, "PBE0-D3(BJ)": 3.7, "r²SCAN-D4": 4.8, "LC-ωPBE-D3(BJ)": -3.4}}], "B3LYP-D4_harmonic_wavenumbers_cm⁻¹": "73i 53i 19 38 42 60 68 74 94 104 113 117 129 154 160 164 192 194 205 276 307 312 318 359 368 376 382 452 472 511 533 602 616 644 667 676 934 1023 1045 1047 1342 1406 1423 1430 1545 1571 1573 1575 1578 1602 2932 3047 3129 3166 3735 3737 3765 3765 3786 3810 3812 3841 3842", "B3LYP-D4_atoms_Å": "Cu 0.000 0.000 0.000; O 1.134 1.594 0.084; C 1.828 2.035 1.071; C 2.649 3.271 0.789; O 1.849 1.503 2.206; H 3.360 3.056 -0.025; H 1.987 4.078 0.440; H 3.196 3.596 1.683; O -2.009 1.178 0.374; O -0.165 0.375 -2.020; O 0.135 -0.400 1.980; O -1.185 -1.646 -0.232; O 1.807 -1.455 -0.458; H -1.977 2.077 0.010; H -2.153 1.304 1.325; H -1.076 0.332 -2.358; H 0.150 1.269 -2.234; H 0.490 -1.287 2.149; H 0.849 0.263 2.252; H -0.851 -2.257 -0.911; H -2.090 -1.421 -0.508; H 2.497 -1.375 0.220; H 2.248 -1.198 -1.283", "its_clusters_with_outer_waters": [{"hydrogen_bonds_given_to_the_outer_waters": 9, "hydrogen_bonds_taken_from_them": 7, "ωB97M-V_charge_on_them_e": 0.24, "B3LYP-D4_bonds_to_the_centre_Å": {"carboxyl O of C₂H₃O₂": [2.001], "H₂O": [2.024, 2.03, 2.038, 2.409, 2.427]}, "ωB97M-V_chemical_potential_less_that_with_no_outer_waters_kJ_per_mol": -6.1}], "the_first_cluster's_B3LYP-D4_atoms_Å": "Cu 0.000 0.000 0.000; O 1.350 1.407 0.448; C 2.182 1.419 1.425; C 3.316 2.407 1.319; O 2.074 0.672 2.428; H 3.857 2.242 0.375; H 2.900 3.427 1.283; H 4.002 2.318 2.169; O -1.877 1.507 0.074; O 0.237 0.524 -1.955; O -0.224 -0.424 1.966; O -1.225 -1.550 -0.467; O 1.780 -1.602 -0.392; H -1.754 2.367 -0.390; H -2.035 1.703 1.024; H -0.547 0.371 -2.552; H 0.444 1.491 -2.010; H -0.332 -1.396 2.113; H 0.666 -0.136 2.331; H -0.833 -2.050 -1.233; H -2.116 -1.209 -0.766; H 2.076 -2.166 0.369; H 2.562 -1.177 -0.782; O 0.274 -2.878 -2.251; H 0.376 -2.438 -3.109; H 0.977 -2.486 -1.674; O -2.586 2.865 -3.863; H -2.166 3.329 -4.604; H -2.183 3.258 -3.049; O -3.433 -0.290 -1.279; H -3.067 -0.147 -2.180; H -3.053 0.463 -0.765; O 2.222 -3.210 1.734; H 1.263 -3.252 1.920; H 2.614 -2.637 2.435; O -1.911 0.277 -3.538; H -1.844 -0.203 -4.377; H -2.154 1.215 -3.769; O 3.490 -1.457 3.462; H 3.280 -1.512 4.407; H 3.076 -0.618 3.159; O -2.002 1.533 2.837; H -1.426 0.748 2.699; H -2.822 1.183 3.218; O 2.962 0.007 -2.493; H 1.983 0.071 -2.448; H 3.144 -0.616 -3.213; O -0.623 -3.087 1.809; H -1.320 -3.550 2.298; H -1.021 -2.813 0.955; O 1.157 3.093 -1.653; H 1.376 2.650 -0.800; H 1.991 3.076 -2.181; O -1.455 3.732 -1.523; H -0.474 3.657 -1.620; H -1.627 4.632 -1.208; O 3.532 2.666 -2.966; H 3.550 2.844 -3.919; H 3.416 1.689 -2.887"}, {"species": "[Cu(C₂H₃O₂)(H₂O)]", "spin": "singlet", "coordination_number": 2, "shape": "linear", "opposite_each_other": ["H₂O and carboxyl O of C₂H₃O₂"], "bonds_to_the_centre": [{"donor": "carboxyl O of C₂H₃O₂", "B3LYP-D4_lengths_Å": [1.873], "ωB97M-V_bond_orders": [0.26]}, {"donor": "H₂O", "B3LYP-D4_lengths_Å": [1.923], "ωB97M-V_bond_orders": [0.19]}], "ωB97M-V_charges_e": {"Cu": 0.71, "C₂H₃O₂": -0.82, "H₂O": 0.11}, "most_positive_proton": {"on": "O", "ωB97M-V_charge_e": 0.447, "B3LYP-D4_bond_length_Å": 0.973}, "ωB97M-V_levels_eV": {"highest filled": -9.162, "lowest empty": 0.576}, "ωB97M-V_dipole_D": 9.78, "ωB97M-V_SMD_solvation_energy_kJ_per_mol": -104.8, "B3LYP-D4_zero_point_energy_kJ_per_mol": 196.2, "symmetry_number": 1, "searched": {"relaxations by the learned potential": 528, "constitutions ranked by DFT": 30, "forms that DFT began to relax": 11}, "other_forms": [{"form": "[Cu(C₂H₃O₂)(H₂O)₂]", "spin": "singlet", "shape": "T-shaped", "donors": {"carboxyl O of C₂H₃O₂": 1, "H₂O": 2}, "free_energy_above_it_with_no_outer_waters_kJ_per_mol": {"ωB97M-V": 5.5, "PBE0-D3(BJ)": 4.5, "r²SCAN-D4": 0.5, "LC-ωPBE-D3(BJ)": 8.1}}, {"form": "[Cu(C₂H₃O₂)(H₂O)₃]", "spin": "singlet", "shape": "tetrahedral", "donors": {"carboxyl O of C₂H₃O₂": 1, "H₂O": 3}, "free_energy_above_it_with_no_outer_waters_kJ_per_mol": {"ωB97M-V": 29.8, "PBE0-D3(BJ)": 32.5, "r²SCAN-D4": 28.2, "LC-ωPBE-D3(BJ)": 34.8}}], "B3LYP-D4_harmonic_wavenumbers_cm⁻¹": "70i 16i 66 70 139 161 286 434 456 542 613 647 684 940 1022 1044 1332 1399 1411 1426 1586 1602 3044 3124 3162 3732 3799", "B3LYP-D4_atoms_Å": "Cu 0.000 0.000 0.000; O -0.941 1.537 -0.507; C -1.555 1.589 -1.646; C -2.273 2.893 -1.925; O -1.567 0.654 -2.467; H -3.002 3.090 -1.124; H -2.787 2.866 -2.894; H -1.546 3.720 -1.915; O 0.947 -1.564 0.596; H 1.253 -1.540 1.519; H 1.728 -1.802 0.066", "forms_compared_with_outer_waters": {"about": "Each is from its own search, and as DFT left it. Their free energies are by ωB97M-V and the learned potential's vibrations, and are unsure by about 10 kJ/mol. ", "forms": [{"form": "[Cu(C₂H₃O₂)(H₂O)]", "spin": "singlet", "shape": "linear", "donors": {"carboxyl O of C₂H₃O₂": 1, "H₂O": 1}, "free_energy_kJ_per_mol": 0}, {"form": "[Cu(C₂H₃O₂)(H₂O)₂]", "spin": "singlet", "shape": "T-shaped", "donors": {"carboxyl O of C₂H₃O₂": 1, "H₂O": 2}, "free_energy_kJ_per_mol": 5}, {"form": "[Cu(C₂H₃O₂)(H₂O)₂]", "spin": "singlet", "shape": "trigonal planar", "donors": {"carboxyl O of C₂H₃O₂": 1, "H₂O": 2}, "free_energy_kJ_per_mol": 11}]}, "its_clusters_with_outer_waters": [{"hydrogen_bonds_given_to_the_outer_waters": 2, "hydrogen_bonds_taken_from_them": 4, "ωB97M-V_charge_on_them_e": -0.03, "B3LYP-D4_bonds_to_the_centre_Å": {"carboxyl O of C₂H₃O₂": [1.883], "H₂O": [1.9]}, "ωB97M-V_chemical_potential_less_that_with_no_outer_waters_kJ_per_mol": -8.9}], "the_first_cluster's_B3LYP-D4_atoms_Å": "Cu 0.000 0.000 0.000; O -0.568 1.631 -0.751; C -1.797 1.838 -1.081; C -2.108 3.203 -1.642; O -2.684 0.964 -0.968; H -1.705 3.983 -0.979; H -3.187 3.341 -1.778; H -1.601 3.307 -2.615; O 0.597 -1.579 0.872; H 0.221 -1.645 1.789; H 1.585 -1.721 0.856; O -1.845 -1.383 -2.323; H -2.206 -2.124 -1.781; H -2.146 -0.571 -1.863; O -2.351 -1.434 -5.029; H -2.181 -1.422 -4.057; H -1.488 -1.630 -5.423; O 2.020 -3.858 -1.471; H 1.303 -4.207 -0.905; H 1.566 -3.181 -2.036; O 2.721 -0.066 -1.878; H 2.479 0.858 -1.639; H 2.942 -0.531 -1.047; O -1.088 -1.778 2.910; H -1.801 -1.453 2.298; H -1.132 -1.220 3.701; O -0.305 -4.146 0.206; H -0.446 -4.466 1.129; H -0.015 -3.217 0.341; O 3.101 -2.005 0.206; H 2.841 -2.760 -0.388; H 3.845 -2.318 0.742; O 0.861 -1.823 -2.927; H -0.059 -1.613 -2.651; H 1.430 -1.103 -2.565; O 1.883 2.572 -1.498; H 0.950 2.397 -1.232; H 2.267 3.065 -0.757; O -0.900 -4.556 2.882; H -0.173 -4.830 3.461; H -0.980 -3.583 3.014; O -2.744 -3.317 -0.602; H -1.899 -3.760 -0.323; H -3.378 -4.021 -0.802; O -2.960 -1.080 1.056; H -2.975 -1.888 0.495; H -2.801 -0.348 0.424"}], "run_times": ["a search by a learned potential (OrbMol-v2, with a cheap continuum), with single points by B3LYP-D4 in C-PCM water in PySCF, 3 runs (3 to 23 atoms): 18 to 329 s each on 8 vCPUs (AMD EPYC, Intel Xeon).", "relaxation of the likeliest forms by B3LYP-D4 in C-PCM water, in PySCF, 5 runs (14 to 23 atoms): 119 to 1,152 s each on 8 vCPUs (AMD EPYC, Intel Xeon).", "a search by a learned potential (OrbMol-v2, with a cheap continuum), with single points and forces by B3LYP-D4 in C-PCM water in PySCF, 4 runs (17 to 23 atoms): 243 to 654 s each on 8 vCPUs (AMD EPYC).", "relaxation of the likeliest forms by B3LYP-D4 in C-PCM water, in PySCF (3 atoms): 17 s on 4 vCPUs (AMD EPYC).", "vibrations by B3LYP-D4 in C-PCM water, in PySCF, 3 runs (2 to 11 atoms): 5 to 161 s each on 4 vCPUs (AMD EPYC).", "def2-TZVPD single points in PySCF, in four functionals in SMD water, and in ωB97M-V also in C-PCM and a vacuum, 11 runs (2 to 23 atoms): 5 to 1,223 s each on 4 vCPUs (AMD EPYC).", "vibrations by B3LYP-D4 in C-PCM water, in PySCF, 5 runs (14 to 23 atoms): 120 to 1,352 s each on 16 vCPUs (AMD EPYC, Intel Xeon).", "a search of outer waters by a learned potential (OrbMol-v2, with a cheap continuum), 4 runs (47 to 59 atoms): 425 to 888 s each on 32 vCPUs (AMD EPYC, Intel Xeon).", "relaxation with outer waters by B3LYP-D4 in C-PCM water, in PySCF (59 atoms): 979 s on 32 vCPUs (AMD EPYC).", "vibrations with outer waters by B3LYP-D4 in C-PCM water, in PySCF, 6 runs (47 to 59 atoms): 1,104 to 2,448 s each on 32 vCPUs (AMD EPYC, Intel Xeon).", "def2-TZVPD single points in PySCF, in three functionals in SMD water (59 atoms): 977 s on 32 vCPUs (AMD EPYC).", "a search for forms with more bound waters by a learned potential (OrbMol-v2, with a cheap continuum), with single points by B3LYP-D4 in C-PCM water in PySCF (17 atoms): 47 s on 8 vCPUs (AMD EPYC).", "relaxation with outer waters by B3LYP-D4 in C-PCM water, in PySCF, 3 runs (47 to 53 atoms): 502 to 696 s each on 16 vCPUs (AMD EPYC, Intel Xeon).", "def2-TZVPD single points in PySCF, in three functionals in SMD water, 3 runs (47 to 53 atoms): 863 to 1,285 s each on 16 vCPUs (AMD EPYC, Intel Xeon).", "relaxation by B3LYP-D4 in C-PCM water, in PySCF (2 atoms): 17 s on 4 vCPUs (AMD EPYC)."]}